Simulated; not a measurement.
{"material": "A monolayer of Ga₂S₃, of α-In₂Se₃'s type, at −1% biaxial strain", "series": ["A monolayer of Ga₂S₃: the biaxial strain changes"], "method": "Plane-wave PAW DFT in VASP, with static nuclei and a dipole correction, for a free-standing layer. It's relaxed in r²SCAN+rVV10 at 600 eV and 9×9 k-points, and everything is relaxed again in each of r²SCAN, PBEsol and LDA. The strain is from each method's own relaxed lattice (positive is tensile), and is held. No larger cell was tried, so an antipolar or other form could lie lower. HSE06 gives single points on the r²SCAN+rVV10 structures, at 350 eV and 9×9 k-points. Levels are generalised Kohn–Sham ones, on the mesh and the lines of symmetry, or for HSE06 on its mesh and at the main method's edges and valleys. Spin–orbit coupling is left out unless it's named, and starts with spin were tried in r²SCAN+rVV10. The layer's type of structure is assumed, and it may never have been made in that form. The polar form is tested by shaking it and relaxing it again without symmetry, in one cell. A reversal is the same in every cell, on the polar form's lattice. Its path is a climbing-image elastic band without symmetry, by way of the lowest of several forms that lie midway between the polarities. Any other of those that lies under that band's top gets a band too, and the lowest top, to within 1%, is the barrier. It's tested for a lower way beside it, by its curvatures or, if it's a midway form, by a shake. HSE06's barrier is only the highest of its energies at the summits and wells of r²SCAN+rVV10's path, and not its own saddle's. Real layers switch by nuclei and moving walls, so the barrier gives no coercive field or Curie temperature. The FFT grids are set by hand, so that compared runs share them, and VASP warns wherever one is under its accurate size.", "definitions": "The cell is hexagonal, with 5 atoms. In the polar form the planes are stacked as AbBcA from the bottom, so that the lower metal is fourfold and the upper one sixfold, and reversal swaps those. The polar shift is the middle anion's height over the metals' mean. A metal counts as sixfold if its second distance to that anion is under 1.38 times its first, unless both metals' are over 1.3 times and they have slid over 0.3 of the lattice constant from the stacking AbCaB. The potential's step is the electrostatic potential in the vacuum above less that below, and so is positive where the dipole points up. An electron's vacuum level is that much higher below than above. The polarisation is the dipole per area, which is ε₀ times the step. The barrier is the top of the path over the polar form, with that form's lattice held.", "known_errors": ["Against measurements, r²SCAN+rVV10's mean absolute error, as a share of their mean, is 0.4% for lattice constants (16 values; 8% in changes between like cases, with 15 of 16 the right way; mark met); 21% for polar displacements in the types of NbOI₂ and CuInP₂S₆ (8 values, mostly too low; 33% in changes between like cases, with 5 of 5 the right way; mark missed); 5% for the metals' pairing in NbOI₂'s type (3 values, mostly too high; 16% in changes between like cases, with 3 of 3 the right way; mark met); and it's right on whether one cell is polar, antipolar or centred for 17 of 17 compounds (mark met). The marks are our own, and were set beforehand. Nearly all those measurements are of bulk crystals, and some at room temperature. They don't include the lattices of SnS, SnSe, GeS or GeSe, on which the methods differ far more.", "Polarisations and barriers weren't checked against measurements. In an early sample of these monolayers, r²SCAN+rVV10's barriers differ from the RPA's by 4.6% (4 cases, mostly above, and 8% at worst). A barrier depends steeply on the lattice. Repeats with other shakes and four times the search found no lower form, and moved the relaxed barriers by up to 0.2 meV a cell in SnS, GeSe and In₂Se₃, and 2.5 meV (0.9%) in CuInP₂S₆.", "In an early sample, Quantum ESPRESSO differs from VASP by 0.1% (2 cases, mostly below, and 0.8% at worst) in the polarisation, and 3.0% (2 cases, and 47% at worst) in the barrier. Each such percentage is the sum of the differences' sizes over the sum of the values'. A later case can differ by more than the sample's worst.", "Band edges and gaps weren't checked against measurements. These methods' gaps, HSE06's included, are usually under a free layer's quasiparticle gap."], "verdict": {"r²SCAN+rVV10": "The polar form is a local minimum.", "r²SCAN": "The polar form is a local minimum.", "PBEsol": "The polar form is a local minimum.", "LDA": "The polar form is a local minimum.", "methods_agree_on_whether_it_has_a_stable_polar_form": "yes"}, "form_relaxed_from_a_polar_start": {"r²SCAN+rVV10": {"lattice_A": [3.557], "thickness_A": 5.94, "polar_shift_A": 0.319}, "r²SCAN": {"lattice_A": [3.572], "thickness_A": 5.94, "polar_shift_A": 0.319}, "PBEsol": {"lattice_A": [3.551], "thickness_A": 5.95, "polar_shift_A": 0.331}, "LDA": {"lattice_A": [3.519], "thickness_A": 5.91, "polar_shift_A": 0.331}, "r²SCAN+rVV10_bonds_A": ["Ga: 1 S at 2.19, 3 S at 2.31", "Ga: 3 S at 2.35, 3 S at 2.57"], "tension_along_x_and_y_N_per_m": {"r²SCAN+rVV10": [-1.7, -1.7], "r²SCAN": [-1.66, -1.66], "PBEsol": [-1.54, -1.54], "LDA": [-1.62, -1.62]}, "polarisation_pC_per_m": {"r²SCAN+rVV10": -14.4, "r²SCAN": -14.23, "PBEsol": -13.3, "LDA": -13.61, "HSE06": -15.0}, "potential's_step_V": {"r²SCAN+rVV10": -1.626, "r²SCAN": -1.607, "PBEsol": -1.502, "LDA": -1.537, "HSE06": -1.694}, "gap_eV": {"r²SCAN+rVV10": 2.14, "r²SCAN": 2.169, "PBEsol": 1.719, "PBEsol with spin–orbit coupling": 1.718, "LDA": 1.642, "HSE06": 2.714}, "valence_and_conduction_edges_against_the_vacuum_above_eV": {"r²SCAN+rVV10": [-7.089, -4.949], "r²SCAN": [-7.091, -4.922], "PBEsol": [-6.712, -4.993], "PBEsol with spin–orbit coupling": [-6.71, -4.992], "LDA": [-6.849, -5.207], "HSE06": [-7.438, -4.723]}, "their_places": {"r²SCAN+rVV10": ["0.27 of the way from Γ to M", "M"], "PBEsol with spin–orbit coupling": ["0.27 of the way from Γ to M", "M"], "HSE06": ["0.27 of the way from Γ to M", "M"]}}, "other_forms'_energies_on_that_lattice_meV_per_cell": {"with sixfold metals and the middle anion centred (AbCaB)": {"r²SCAN+rVV10": 390.67, "r²SCAN": 441.8, "PBEsol": 295.1, "LDA": 280.26, "HSE06": 438.61}, "with both metals fourfold": {"r²SCAN+rVV10": 109.31, "r²SCAN": 94.99}, "polar, but stacked as AbBaC": {"r²SCAN+rVV10": 6.75, "r²SCAN": 6.19, "PBEsol": 8.78, "LDA": 10.31}, "with sixfold metals and the middle anion off-centre": {"PBEsol": 117.88, "LDA": 112.32}}, "reversal_with_the_lattice_held": {"barrier_meV_per_cell": {"r²SCAN+rVV10": 109.42, "r²SCAN": 95.19, "PBEsol": 117.88, "LDA": 112.32, "HSE06": 92.59}, "methods_agree_that_the_top_is_above_the_polar_form": "yes", "route": {"r²SCAN+rVV10": "By the form with both metals fourfold, which is its top to within 0.5 meV.", "r²SCAN": "By the form with both metals fourfold, which is its top to within 0.5 meV.", "PBEsol": "By the form with sixfold metals and the middle anion off-centre, which is its top to within 0.5 meV.", "LDA": "By the form with sixfold metals and the middle anion off-centre, which is its top to within 0.5 meV."}, "r²SCAN+rVV10_path": {"note": "The second half is the first one's image.", "distance_over_all_atoms_A": [0.0, 0.3, 0.58, 0.86, 1.14, 1.42, 1.69, 1.97], "energy_meV_per_cell": [0.0, 8.4, 27.9, 56.4, 83.8, 102.2, 109.4, 109.3], "polar_shift_A": [0.32, 0.32, 0.3, 0.25, 0.2, 0.13, 0.07, 0.0], "potential's_step_V": [-1.63, -1.62, -1.52, -1.29, -0.97, -0.61, -0.28, 0.0], "bonds_at_the_top_A": ["Ga: 1 S at 2.21, 1 S at 2.29, 2 S at 2.33, 1 S at 3.35", "Ga: 1 S at 2.23, 1 S at 2.29, 1 S at 2.33, 1 S at 2.35, 1 S at 3.06, 1 S at 3.35"], "largest_force_left_at_the_top_eV_per_A": 0.049}}, "r²SCAN+rVV10_structure_relaxed_from_a_polar_start": {"cell_A": [[3.0805, -1.7785, 0.0], [3.0805, 1.7785, 0.0], [0.0, 0.0, 20.0]], "fractional_positions": {"S": "0.0000 0.0000 0.3514; 0.3333 0.3333 0.5139; 0.0000 0.0000 0.6485", "Ga": "0.3333 0.3333 0.4045; 0.6667 0.6667 0.5914"}}, "run_times": ["r²SCAN+rVV10 relaxation in VASP, 5 runs (5 atoms): 210 to 1,405 s each on 8 vCPUs (AMD EPYC, Intel Xeon).", "r²SCAN+rVV10 single point and bands in VASP (5 atoms): 108 s on 16 vCPUs (AMD EPYC).", "r²SCAN+rVV10 relaxation in VASP, 5 runs (5 atoms): 517 to 1,779 s each on 16 vCPUs (AMD EPYC, Intel Xeon).", "r²SCAN+rVV10 elastic band in VASP (5 atoms): 911 s on 32 vCPUs (AMD EPYC).", "r²SCAN relaxation in VASP, 4 runs (5 atoms): 138 to 320 s each on 8 vCPUs (AMD EPYC, Intel Xeon).", "r²SCAN single point and bands in VASP (5 atoms): 126 s on 16 vCPUs (AMD EPYC).", "r²SCAN relaxation in VASP, 5 runs (5 atoms): 324 to 1,473 s each on 16 vCPUs (AMD EPYC).", "r²SCAN elastic band in VASP (5 atoms): 970 s on 32 vCPUs (Intel Xeon).", "PBEsol relaxation in VASP, 9 runs (5 atoms): 39 to 490 s each on 8 vCPUs (AMD EPYC, Intel Xeon).", "PBEsol single point and bands in VASP (5 atoms): 85 s on 8 vCPUs (AMD EPYC).", "PBEsol single point and bands with spin–orbit coupling in VASP (5 atoms): 220 s on 16 vCPUs (AMD EPYC).", "PBEsol elastic band in VASP (5 atoms): 416 s on 32 vCPUs (AMD EPYC).", "LDA relaxation in VASP, 9 runs (5 atoms): 34 to 728 s each on 8 vCPUs (AMD EPYC, Intel Xeon).", "LDA single point and bands in VASP (5 atoms): 54 s on 8 vCPUs (AMD EPYC).", "LDA elastic band in VASP (5 atoms): 522 s on 32 vCPUs (AMD EPYC).", "HSE06 single point in VASP, 4 runs (5 atoms): 323 to 1,902 s each on 32 vCPUs (AMD EPYC, Intel Xeon).", "r²SCAN+rVV10 single points with spin in VASP (5 atoms): 574 s on 16 vCPUs (AMD EPYC).", "r²SCAN+rVV10 single points with spin in VASP (5 atoms): 419 s on 8 vCPUs (Intel Xeon)."]}